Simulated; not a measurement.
{"material": "amorphous In₅₃Al₃₀Ga₁₁Si₆ oxide", "nominal_atomic_percent": {"Al": 11.86, "Ga": 4.35, "In": 20.95, "O": 60.47, "Si": 2.37}, "how_its_cells_were_made": "The learned potential PET-MAD-S 1.6 cooled 6 melts of about 102 atoms (starting temperature 3300 to 3700 K) at 73 to 80 K/ps, with its pressure corrected to DFT's, to 45% of their starting temperature, and then to 300 K in a few ps. VASP, in r²SCAN+rVV10 without spin, then relaxed each glass's atoms and volume at 0 K. Springs kept the hot anions from pairing. So fast a quench leaves more disorder than a real glass has, and the composition may really crystallise or unmix.", "cell": "Number 3 of 6. One cell's values scatter about the glass's.", "atoms_in_the_cell": {"Al": 12, "Ga": 5, "In": 21, "O": 61, "Si": 2}, "structure": {"method": "A learned potential's quench, last relaxed in r²SCAN+rVV10 by our DFT code.", "cubic_cell_side_angstrom": 10.707, "positions_angstrom": {"Al": [[10.42, 1.86, 8.23], [8.82, 10.5, 9.55], [7.38, 10.1, 5.37], [1.84, 4.49, 4.06], [8.57, 7.07, 6.36], [10.63, 10.19, 1.31], [9.38, 7.72, 8.92], [10.33, 5.86, 0.92], [1.59, 2.17, 2.42], [4.45, 0.03, 6.79], [3.05, 8.77, 7.86], [5.2, 8.53, 2.39]], "Ga": [[7.76, 4.19, 6.21], [7.21, 3.12, 2.99], [4.82, 0.49, 3.91], [2.16, 10.28, 3.77], [7.09, 1.41, 7.61]], "In": [[4.3, 2.05, 1.4], [2.12, 1.9, 5.99], [10.63, 7.87, 3.34], [1.91, 3.78, 10.03], [9.72, 1.97, 4.8], [6.75, 3.23, 10.39], [7.62, 0.09, 2.04], [5.49, 10.51, 10.12], [0.07, 9.88, 6.4], [3.34, 6.11, 8.8], [7.74, 6.01, 3.65], [0.65, 5.94, 6.69], [2.88, 7.51, 5.04], [2.14, 0.15, 9.58], [5.69, 7.36, 6.3], [9.64, 2.46, 0.93], [7.82, 7.84, 1.06], [4.68, 4.26, 4.55], [2.16, 8.01, 0.71], [9.6, 4.63, 8.95], [4.33, 5.47, 1.46]], "O": [[3.7, 4.07, 8.48], [3.02, 8.12, 9.5], [7.86, 7.1, 8.21], [2.73, 5.65, 10.7], [0.8, 9.56, 10.56], [3.67, 0.37, 0.24], [6.61, 7.59, 2.86], [8.71, 8.84, 10.02], [10.68, 4.22, 0.39], [1.26, 6.02, 4.7], [8.22, 2.5, 6.76], [4.52, 6.39, 4.91], [5.36, 6.47, 8.2], [7.96, 3.6, 1.3], [3.98, 7.49, 1.67], [6.52, 6.67, 10.59], [1.25, 9.4, 2.36], [7.24, 0.17, 8.95], [0.84, 6.78, 1.77], [8.96, 6.29, 1.93], [8.53, 1.7, 3.02], [6.13, 4.72, 3.08], [7.4, 8.5, 6.05], [8.31, 3.86, 4.43], [6.2, 9.39, 1.08], [9.28, 9.23, 2.15], [5.85, 2.4, 8.63], [7.17, 5.92, 5.81], [2.41, 7.12, 7.15], [1.84, 10.06, 7.56], [2.75, 3.78, 5.42], [0.35, 1.16, 1.76], [4.18, 8.84, 6.4], [5.44, 2.21, 3.38], [2.41, 2.86, 1.06], [2.93, 1.19, 3.0], [0.72, 3.23, 3.54], [4.27, 10.14, 8.46], [9.24, 2.62, 9.36], [6.3, 1.35, 0.74], [4.96, 3.82, 0.47], [9.12, 0.44, 0.44], [10.08, 7.9, 7.27], [4.06, 9.52, 3.34], [0.88, 0.63, 4.81], [5.58, 3.7, 6.41], [3.58, 0.39, 5.29], [6.18, 0.34, 6.38], [9.02, 10.68, 5.46], [1.31, 8.79, 4.86], [7.37, 4.72, 8.99], [9.91, 0.17, 8.23], [3.82, 1.76, 7.29], [9.92, 6.47, 9.99], [6.54, 10.36, 3.83], [0.17, 2.4, 6.62], [0.96, 4.86, 8.41], [9.33, 5.3, 6.9], [9.3, 7.08, 4.7], [1.23, 1.95, 9.16], [3.23, 4.66, 3.02]], "Si": [[4.69, 3.1, 7.67], [6.74, 6.25, 9.06]]}}, "density": {"method": "The volume that VASP's r²SCAN+rVV10 gave after the learned potential's quench.", "known_error": "It was 4% from the measured density (root mean square) in 45 oxide glasses and dense films.", "g_per_cm3": 5.57}, "thermal_conductivity": {"method": "Calculated by the harmonic theory of Allen and Feldman, in r²SCAN+rVV10 without spin, by our plane-wave PAW DFT code. That relaxed the cell's atoms again at its volume, to 0.003 eV/Å, and found its force constants by perturbation theory, at 500 eV and Γ. They were interpolated to 4×4×4 wavevectors, with the long-ranged forces of the Born charges. A mode's diffusivity sums its couplings to the others by the heat flux, and we gave that sum's delta function a Gaussian's standard deviation of 1.2 meV, which is four spacings of the lower half of the modes. The modes have Bose–Einstein statistics, and the structure is frozen at every temperature. Anharmonicity, the long free paths of sound waves, any electrons' heat and a film's interfaces are left out.", "known_error": "It usually reads low, and it failed its check on films. For about 55 bulk oxide glasses at room temperature, it gave a median 0.8 of the measured value, and 0.65 to 1.1 for eight in ten. About a quarter of those were measured as diffusivities, which we multiplied by our own heat capacities. For 19 oxide and nitride films the median was 0.8 too, but that range was 0.5 to 1.6, and it predicted the changes between one laboratory's films no better than assuming none. In–Zn and In–Ga–Zn oxides read 0.45 to 0.75, and no oxide of Hf or Zr could be checked. Other temperatures are nearly unchecked, and the cold values can be much lower still, as Si₃N₄'s was at 100 K.", "at_300_k_w_per_m_k": 0.781, "along_x_y_and_z_at_300_k_w_per_m_k": [0.788, 0.787, 0.768], "by_temperature_w_per_m_k": {"100 K": 0.402, "150 K": 0.549, "200 K": 0.654, "250 K": 0.728, "300 K": 0.781, "400 K": 0.847, "500 K": 0.884, "600 K": 0.906}}, "dielectric_response": {"method": "Perturbation theory in r²SCAN+rVV10 by our DFT code, on a shifted 2×2×2 mesh, with the ions' part from the harmonic modes at Γ. One soft mode can dominate that part in a cell.", "known_error": "These weren't themselves checked against measurements. In 356 oxide cells both constants were a median 2% above those of a method in VASP, whose static constant erred by about 25% against measured oxides. That one was 1.6 to 1.8 times too high for five of nine films with much La or Zr, and only 0.4 to 0.6 of the four highest measured constants, those of Nb₂O₅, SrTa₂O₆, LaLuO₃ and a bismuth borate.", "electronic_dielectric_constant": 3.72, "static_dielectric_constant": 13.5, "mean_born_charges_e": {"Al": 2.78, "Ga": 3.02, "In": 3.25, "O": -2.02, "Si": 3.28}}, "run_times": ["r²SCAN+rVV10 relaxation, perturbation theory with a field and Allen–Feldman sums in our DFT code (101 atoms): 511 s on 16 vCPUs (AMD EPYC)."]}